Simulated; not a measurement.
{"formula": "Cu4MnS5", "space_group": "I-4", "property": "relaxed structure and formation energy", "method": {"name": "r²SCAN", "program": "dft", "known_error": "On magnetic metals in our tests, it missed measured formation enthalpies by 0.08 eV per atom and volumes by 2% on average. Its competing phases and elements may have used any of our builds. Put on one zero, their energies agreed within 0.13 meV per atom in nine of ten, but about one magnetic run in fifty ended in another state."}, "notes": ["A learned potential took the relaxation's first steps, and DFT finished it. No distortion of lower symmetry was looked for, except any that an order of spins or orbitals brings, so the crystal may be unstable against one.", "The hull is built from a list of measured and predicted phases of these elements, in the same method. Most of those were relaxed by a learned potential and then loosely by DFT, which in a few left the potential's cell as it was.", "In our tests the cohesive energies of 22 transition metals missed by 0.4 eV per atom on average, and a compound carries its elements' errors in proportion.", "The states at the Fermi level are averaged over about 0.1 eV.", "A label such as S1 counts that element's sites, in the structure's order.", "The formation energy is relative to fcc Cu, antiferromagnetic δ-Mn (lower in r²SCAN than its usual form) and orthorhombic S₈.", "Our list of phases has no other structure of this formula, so none was compared.", "Without a U, r²SCAN can turn an insulating sulfide or selenide with moments into a metal, as r²SCAN did GaV₄S₈ in our tests, though most such metals had no gap in HSE06 either.", "r²SCAN can give a metal moments that are too large, or that the real one lacks, and can choose the wrong order."], "caution": "Some of these results are doubtful; see the notes after them.", "structure": {"cell": {"a": 8.217, "c": 5.251}, "sites": [["Cu", "8g", 0.0988, 0.3023, 0.4975], ["Mn", "2a", 0, 0, 0], ["S", "2c", 0, 0.5, 0.25], ["S", "8g", 0.1011, 0.7983, 0.7483]], "relaxed_in": "r²SCAN", "before_relaxation": {"source": "a guess, made by putting other elements into another crystal's structure, and relaxing or resizing it with learned potentials", "space_group": "I-4", "cell": {"a": 8.235, "c": 5.208}, "sites": [["Cu", "8g", 0.0993, 0.3003, 0.4951], ["Mn", "2a", 0, 0, 0], ["S", "2c", 0, 0.5, 0.25], ["S", "8g", 0.1, 0.7967, 0.749]]}}, "values": {"formation_energy_eV_per_atom": -0.438, "energy_above_hull_meV_per_atom": 21, "cohesive_energy_eV_per_atom": 3.8, "band_gap_eV": 0.0, "states_at_fermi_level_per_eV_per_atom": 0.66, "unenhanced_sommerfeld_coefficient_mJ_per_K2_per_mol_of_atoms": 1.56, "density_g_per_cm3": 4.4, "volume_Å3_per_atom": 17.73, "magnetic_order": "antiferromagnetic", "kind_of_order_is_decided_in_this_method": true, "net_moment_μB_per_formula_unit": 0.0, "dimensions_of_bonding": 3, "is_polar": false, "nearest_neighbours_Å": {"Cu–S": 2.23, "Mn–S": 2.28}, "neighbours": {"Cu": "4 S (1 at 2.23 and 3 at 2.26 Å) [CuS₄ tetrahedron]", "Mn": "4 S at 2.28 Å [MnS₄ tetrahedron]", "S1": "4 Cu at 2.23 Å", "S2": "3 Cu at 2.26 Å and 1 Mn at 2.28 Å"}, "shortest_distances_of_other_pairs_Å": {"Cu–Cu": 3.63, "Cu–Mn": 3.68}, "lowest_mixture_of_other_formulas": [{"formula": "CuS", "space_group": "R-3m", "share_of_atoms": 0.4, "formation_energy_eV_per_atom": -0.293, "structure_is_from": "our own calculations"}, {"formula": "CuMn2S4", "space_group": "Fd-3m", "share_of_atoms": 0.35, "formation_energy_eV_per_atom": -0.788, "structure_is_by_analogy": true}, {"formula": "Cu3S2", "space_group": "P-42_1m", "share_of_atoms": 0.25, "formation_energy_eV_per_atom": -0.267, "structure_is_by_analogy": true}], "energy_above_that_mixture_meV_per_atom": 21}, "notes_on_the_results": {"notes": ["Through its 4 S, Cu shares corners with 9 Cu (Cu–S–Cu 109 to 111°) and 3 Mn. Through its 4 S, Mn shares corners with 12 Cu.", "The CuS in the mixture lies 8 meV per atom below a measured form, which is in space group P6_3/mmc (COD 9009723).", "The relaxed crystal is itself among the listed phases, one built by analogy with a form of Cd₄MnTe₅.", "In its magnetic order, a distortion strains the crystal by up to 0.5% and shifts atoms by up to 0.02 Å, which is averaged out in the structure that is given."]}, "run_times": {"relaxation_and_ground_state": ["The learned potential PET-OMat, first guess at the structure, which DFT may not use (10 atoms): 8 s on 4 vCPUs (AMD EPYC).", "r²SCAN single point, 6 runs (10 atoms, spin-polarised): from 11 s (48 k-points) to 22 s (81 k-points, light settings) on 4 vCPUs (AMD EPYC), summing to 1.7 min.", "r²SCAN single point, 6 runs (spin-polarised): from 10 s (20 atoms, 90 k-points, light settings) to 51 s (20 atoms, 288 k-points) on 16 vCPUs (AMD EPYC), summing to 2.9 min.", "r²SCAN relaxation, 2 runs (spin-polarised): 29 s (10 atoms, 256 k-points, 8 steps) and 46 s (20 atoms, 128 k-points, 5 steps) on 16 vCPUs (AMD EPYC).", "r²SCAN single point with band energies (20 atoms, 288 k-points, bands at 201 k-points, spin-polarised): 2.1 min on 16 vCPUs (AMD EPYC).", "Together these used 1.8 vCPU-hours."]}}